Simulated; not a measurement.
{"formula": "CrVCl4", "space_group": "C2/c", "property": "effective masses", "method": {"name": "r²SCAN+U without spin–orbit coupling or phonons, as the bare bands' conductivity masses, averaged over each edge's carriers at 300 K", "program": "The DFT code and BoltzTraP2 26.3.1"}, "notes": ["A carrier's mass is the harmonic mean over directions.", "The distance to the next band is the least at one k-point, among the states within 0.1 eV of the edge.", "The moments are held in their order, which a real crystal may have lost at 300 K. Another order, even of nearly the same energy, can halve or double a heavy mass.", "These masses can depend strongly on the U, and with the same U two codes differed by a quarter in one of our tests. Real carriers in such a crystal may hop as small polarons, which are left out.", "Coordinates of k are in the reciprocal axes of the conventional cell.", "The remaining notes are on the crystal's structure and ground state.", "In our tests on five chlorides and bromides, the gap in r²SCAN with a U was up to 1.5 eV too narrow.", "r²SCAN+U can choose the wrong magnetic order, or give one to a crystal that really has none.", "With a U, an order of the d orbitals can distort a crystal far more than it really does."], "caution": "Some of these results are doubtful; see the notes after them.", "values": {"electron_mass_mₑ": 2.8, "electron_masses_by_direction_mₑ": {"along b": 1.9, "along a": 2.0, "normal to the ab plane": 18}, "electron_density_of_states_mass_mₑ": 4.1, "effective_density_of_conduction_states_at_300_K_per_cm3": 2.1e+20, "conduction_bottom_at": "zone-boundary point k = (1, 0, −0.5)", "distance_to_the_next_conduction_band_of_its_spin_eV": 1.38, "hole_mass_mₑ": 5.3, "hole_masses_by_direction_mₑ": {"at 3° from the normal to the ab plane": 3.3, "along b": 4.2, "at 3° from a": 43}, "hole_density_of_states_mass_mₑ": 8.6, "effective_density_of_valence_states_at_300_K_per_cm3": 6.4e+20, "valence_top_at": "Γ", "distance_to_the_next_valence_band_of_its_spin_eV": 0.2}, "structure": {"cell": {"a": 9.972, "b": 10.169, "c": 7.259, "beta": 130.99}, "sites": [["Cr", "4c", 0.25, 0.25, 0], ["V", "4a", 0, 0, 0], ["Cl", "8f", 0.0159, 0.2441, 0.0115], ["Cl", "8f", 0.2308, 0.0106, 0.959]], "relaxed_in": "r²SCAN+U (U = 1 eV on Cr and 1 eV on V)", "starting_structure": "a calculated one from the Alexandria database"}, "ground_state": {"method": "r²SCAN+U", "program": "dft", "energy_above_hull_meV_per_atom": 7, "magnetic_order": "antiferromagnetic"}, "notes_on_the_results": {"notes": ["The gap of these bands, 1.57 eV, is well under HSE06's, 3.17, but HSE06 can overstate the gaps of such compounds, so either may be the nearer.", "The remaining notes are on the crystal's structure and ground state.", "The crystal's relaxation began in space group Imma with 12 atoms in the primitive cell, and didn't keep that symmetry."], "on_the_method": {"known_error": "We have no test on magnets or on bands as narrow as its holes', whose masses depend strongly on the functional and the U, and whose real carriers often hop as small polarons."}}, "run_times": {"this_property": ["r²SCAN+U single point with band energies, 5 runs (12 atoms, 144 k-points, spin-polarised): from 20 s (bands at 1 k-point) to 49 s (bands at 310 k-points) on 16 vCPUs, summing to 2.8 min.", "BoltzTraP2, band interpolation and Boltzmann transport (12 atoms, 10 bands, 370 irreducible k-points): 4 s on 4 vCPUs (AMD EPYC).", "Together these used 44 vCPU-minutes."]}}